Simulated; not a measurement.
{"formula": "TiFe5Co6", "space_group": "Cmmm", "property": "orbital make-up of the electronic states", "method": {"name": "r²SCAN, with Löwdin's projections of the states", "program": "our DFT code", "known_error": "In our tests on 61 crystals, our DFT code and VASP agreed within 0.05 eV on a centre and 1 point on a share nine times in ten, but another choice of orbitals often changes a share by 10 to 60% of itself, and typically moves a centre by 0.1 eV, or by 0.3 for an early metal's d and 0.7 for a metal's p."}, "notes": ["Our DFT code projects the states on free atoms' orbitals, made orthogonal by Löwdin's method, and our own script averages over energy, so counts and shares are approximate.", "A shell's centre is the mean energy of the middle 80% of its filled states, over all its element's atoms, and its marks are the means around their 10% and 90% points. Its count includes its share of the bonds, so a formally empty shell has one too.", "Energies are from the Fermi level, and states are counted down to −12 eV, or −17 for Ti 3d. A shell may have gaps between its marks, so its centre is a mean and needn't be a level. Weight in a distant band can pull a mark far out, and the centre too.", "Densities of states are of both spins, and are converged to about 5%, except beside narrow peaks and in dips. Those at the Fermi level are averaged over about 0.1 eV, so beside a steep edge they take in its tail.", "The rest of the states lies in shells that aren't named, such as most elements' outer s, or in no orbital, as between the atoms. Most metals' empty p shells aren't projected on, so their neighbours' counts and shares take in part of that weight.", "The remaining notes are on the crystal's structure and ground state.", "r²SCAN puts the magnetic metals Cr, Fe and Co too low in energy beside many of their compounds, so one that has been made can seem unstable, most of all where that element is among its competing phases.", "r²SCAN can give a metal moments that are too large, or that the real one lacks, and can choose the wrong order."], "structure": {"cell": {"a": 4.042, "b": 12.144, "c": 5.739}, "sites": [["Ti", "2a", 0, 0, 0], ["Fe", "2d", 0, 0, 0.5], ["Fe", "4i", 0, 0.3321, 0], ["Fe", "4j", 0, 0.3342, 0.5], ["Co", "4l", 0, 0.5, 0.2562], ["Co", "8n", 0, 0.1687, 0.2532]], "relaxed_in": "r²SCAN", "starting_structure": "a calculated one from the Alexandria database"}, "values": {"filled_shells": {"Ti 3d": {"electrons_per_atom": 3.0, "centre_eV": -2.84, "lower_mark_eV": -5.1, "upper_mark_eV": -0.7}, "Fe 3d": {"electrons_per_atom": 6.6, "centre_eV": -3.63, "lower_mark_eV": -5.5, "upper_mark_eV": -1.8}, "Co 3d": {"electrons_per_atom": 7.8, "centre_eV": -2.97, "lower_mark_eV": -5.0, "upper_mark_eV": -1.6}}, "states_at_the_fermi_level_per_eV_per_atom": 0.42, "mean_states_per_eV_per_atom_in_ranges_from_the_fermi_level": {"−1.5 to 0 eV": 0.4, "−0.3 to 0 eV": 0.32, "0 to 0.3 eV": 0.63, "0 to 1.5 eV": 1.25}, "shares_at_the_fermi_level_percent": {"Fe 3d": 37, "Co 3d": 19, "Ti 3d": 18, "the rest": 26}, "states_at_the_fermi_level_per_eV_per_atom_of_its_element": {"Ti 3d": 0.89, "Fe 3d": 0.37, "Co 3d": 0.16}}, "ground_state": {"method": "r²SCAN", "program": "our DFT code", "energy_above_hull_meV_per_atom": 20, "magnetic_order": "ferrimagnetic"}, "notes_on_the_results": {"notes": ["Within 1.5 eV of the Fermi level the density of states, per eV and atom and averaged over about 0.1 eV, is highest (2.04) at +1.35 eV. Within 1.5 eV of the Fermi level it is lowest (0.15) at −0.65 eV."]}, "run_times": {"this_property": ["Our DFT code, r²SCAN single point with density of states (12 atoms, 486 k-points, 3,468-point k-mesh for the density of states, spin-polarised): 3.9 min on 16 vCPUs (Intel Xeon)."]}}